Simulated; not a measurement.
{"formula": "LiC2O2", "space_group": "C2/m", "property": "point defect", "of": {"defect": "Cl on O's site", "site": ["O", "4h", 0, 0.2597, 0.5]}, "method": {"name": "HSE06 supercell at one k-point, with the atoms held where r²SCAN left them after a search in PBEsol, and corrected for its size", "program": "VASP 6.6.1, with our DFT code for the band gap and the permittivities, and pydefect 0.10.1 for the correction"}, "notes": ["Charges from +1 to −1 were calculated, in a supercell of 80 atoms whose images lie 9.5 Å apart. There, at one mean-value k-point, away from Γ, VASP relaxed nine defect structures with PBEsol, and then, with r²SCAN, the best at each charge that the defect held. A relaxation stops, often at its first step in the second functional, once it is predicted to gain under 4 meV more in the first or 8 meV in the second, and that gain is counted. One that runs out of steps may have up to 50 meV left. The size correction (after Kumagai and Oba) uses a static permittivity of 3.7 to 6.2 by axis. Of two sites it is on the one that is lowest at a charge of +1, by 0.22 eV in PBEsol. Its other charges were started only there, and on another site its levels may differ.", "Only the nearest neighbours are listed, so longer bonds may be left out.", "The remaining notes are on the crystal's structure and ground state.", "The gap in r²SCAN is typically 20 to 30% too narrow, by our tests."], "caution": "Some of these results are doubtful; see the notes after them.", "structure": {"cell": {"a": 7.126, "b": 9.53, "c": 3.294, "beta": 101.2}, "sites": [["Li", "4g", 0, 0.1459, 0], ["C", "4h", 0, 0.3914, 0.5], ["C", "4i", 0.3603, 0, 0.334], ["O", "4h", 0, 0.2597, 0.5], ["O", "4i", 0.1925, 0, 0.1342]], "relaxed_in": "r²SCAN", "starting_structure": "a calculated one from the Materials Project"}, "values": {"host_band_gap_eV": 3.7, "stable_charges": [1, 0, -1], "further_charges_may_be_stable": true, "transition_levels": [{"charges": "+1/0", "above_valence_band_eV": 1.89, "below_conduction_band_eV": 1.81}, {"charges": "0/-1", "above_valence_band_eV": 3.06, "below_conduction_band_eV": 0.64}]}, "ground_state": {"method": "r²SCAN", "program": "our DFT code", "energy_above_hull_meV_per_atom": 294, "magnetic_order": "none"}, "notes_on_the_results": {"notes": ["VASP then ran HSE06 on three of the defect's structures and on the perfect cell, with the atoms held. Those are the states that were stable in r²SCAN or might become so, and the hybrid hasn't tested any other charge. The valence-band top is the perfect cell's highest level, moved by r²SCAN's step from its k-point to the true top, and the gap of 3.7 eV is HSE06's by our DFT code.", "As the Fermi level rises through the gap, the defect's charge goes from +1 to 0, then −1. (+1/0) lies 1.89 eV above the valence-band top and 1.81 eV below the conduction-band bottom. (0/−1) lies 3.06 eV above the valence-band top and 0.64 eV below the conduction-band bottom.", "Counting from the valence-band top, the study from r²SCAN's energies, in the same gap, has (+1/0) at 1.06 eV. That study's energy at a charge of 0 isn't plain r²SCAN's, whose self-interaction tends to spread a carrier. The trapped electron's energy is taken from its orbital, as calculated in the same structure without that carrier.", "At a charge of +1, it has 1 C at 1.66 Å, where O had 1 C at 1.25 Å, and lies 0.3 Å off the site, and 2 Li atoms have moved 0.8 Å away from the defect's site. At a charge of 0, with one unpaired electron and 81% of the atoms' spin on two C and one O, it has 1 C at 1.69 Å, where O had 1 C at 1.25 Å, and lies 0.3 Å off the site. At a charge of −1, it has 1 C at 2.19 Å and 2 Li at 2.24 to 2.33 Å, where O had 1 C at 1.25 Å and 2 Li at 1.97 Å, and lies 0.7 Å off the site, and one Li atom has moved 0.8 Å away from the defect's site.", "With self-interaction taken out, the study in r²SCAN traps an electron 2.64 eV from the conduction-band bottom, at a charge of 0. Methods can differ by half an eV or more on such a carrier, even on one structure.", "No starting structure put a second electron into the first one's distortion, so a state with two may lie lower than any here, which would deepen its level or add one.", "In the study in r²SCAN, the last electron at a charge of −1 is bound hardly more deeply, if at all, than one that traps itself in the perfect crystal, which gains 0.49 eV with its self-interaction avoided. So it may belong or pass to the host, and that charge may not be stable. HSE06 often makes so wide a gap too narrow, by a few tenths of an eV or, in the widest, by over 2 eV, so levels may lie further from one edge or both than is given, and one just inside the true gap may be missed."], "on_the_method": {"known_error": "Twenty donors' levels were 0.13 eV from measured ones on average, but the eight deeper than 0.1 eV were 0.3 off and the worst 1.2."}}, "run_times": {"this_property": ["Our DFT code, r²SCAN single point (10 atoms, 96 k-points): 6 s on 4 vCPUs (Intel Xeon).", "Our DFT code, HSE06 single point with band energies (10 atoms, 96 k-points, bands at 2 k-points): 62 s on 16 vCPUs (Intel Xeon).", "Our DFT code, r²SCAN single point with band energies (10 atoms, 175 k-points, bands at 4 k-points): 7 s on 4 vCPUs (Intel Xeon).", "Our DFT code, r²SCAN DFPT Γ-point phonons, permittivity and Born charges with their ground state (10 atoms, 144 k-points, further k-points of its own for the field's response): 14 s on 16 vCPUs (Intel Xeon).", "pydefect, finite-size charge corrections, 17 runs: 2 to 3 s each on 4 vCPUs (AMD EPYC), summing to 43 s.", "Its runs, timed or not, include those on the perfect crystal, and the semilocal search for the defect's structures."]}}